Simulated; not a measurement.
{"formula": "YSc3O6", "space_group": "Ia-3", "property": "electronic permittivity and Born charges", "method": {"name": "HSE06 perturbation theory, with the ions held, on the structure from r²SCAN", "program": "dft", "known_error": "In our tests of HSE06 on 19 crystals without moments, the electronic permittivity was typically 2% from the measured one, and at worst 35% too low."}, "notes": ["The indices and the reflectance, at normal incidence, hold well below the gap and above the vibrations, and the polarisability is by Clausius and Mossotti's relation.", "Tensors have x along a and y in the plane of a and b, and a Born tensor is that of the atom at its site's listed position, with a row for each direction of the field.", "The structure's stability wasn't tested in HSE06.", "The remaining notes are on the crystal's structure and ground state.", "The gap in r²SCAN is typically 20 to 30% too narrow, by our tests."], "values": {"electronic_permittivity": 3.84, "refractive_index": 1.96, "principal_refractive_indices": [1.96, 1.96, 1.96], "birefringence": 0.0, "reflectance_below_the_gap": 0.105, "electronic_polarisability_Å3_per_formula_unit": 14.7, "electronic_permittivity_tensor": [[3.84, 0, 0], [0, 3.84, 0], [0, 0, 3.84]], "born_charges_e": [{"site": "Y", "mean": 3.78, "tensor": [[3.78, -0.39, -0.4], [-0.4, 3.78, -0.39], [-0.39, -0.4, 3.78]]}, {"site": "Sc", "mean": 3.66, "tensor": [[3.45, 0, 0], [0, 3.8, 0.33], [0, 0.34, 3.73]]}, {"site": "O", "mean": -2.46, "tensor": [[-2.4, 0.08, 0.36], [0.06, -2.29, -0.26], [0.32, -0.15, -2.7]]}]}, "structure": {"cell": {"a": 10.032}, "sites": [["Y", "8a", 0, 0, 0], ["Sc", "24d", 0.2804, 0, 0.25], ["O", "48e", 0.1022, 0.1484, 0.6318]], "relaxed_in": "r²SCAN", "starting_structure": "an ordered model of a disordered alloy, made by putting other elements into a structure from the Materials Project or the Crystallography Open Database and relaxing it with the learned potential PET-OMat"}, "ground_state": {"method": "r²SCAN", "program": "dft", "energy_above_hull_meV_per_atom": 33, "magnetic_order": "none"}, "run_times": {"this_property": ["HSE06 single point (40 atoms, 2×2×2 k-mesh): 18 s on 16 vCPUs (AMD EPYC).", "HSE06 DFPT permittivity and Born charges with their ground state (40 atoms, 2×2×2 k-mesh): 2.9 min on 32 vCPUs (AMD EPYC).", "Together these used 97 vCPU-minutes."]}}